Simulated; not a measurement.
{"formula": "Ni4Sn", "space_group": "Imma", "property": "magnetocrystalline anisotropy and orbital moments", "method": {"name": "r²SCAN with spin–orbit coupling, in the projected form, by second variation, summed by tetrahedra, without the spins' canting", "program": "dft", "known_error": "On 20 ferromagnetic metals in our tests, given their measured structures and orders, it had the measured easy direction for 16 and the anisotropy constant within a factor of two for 10, but another order can reverse its sign. r²SCAN has no unique form for spins that can tilt. On 60 random magnets with small cells, in the DFT code but with smearing, older PAW data and coarser k-meshes, the spin–orbit part in its multicollinear form, which we trust less, differed from the projected form's by a median of 21%, and had the other sign for 6."}, "notes": ["The anisotropy field is 2K/M, the magnetic hardness is √(K/μ₀M²), and the bound on the energy product is for a coercivity as large as that field.", "The anisotropy is for 0 K, and includes the dipolar energy. We haven't tested the orbital moments against measurements.", "An element's sites are numbered as they come in the structure."], "caution": "The crystal's structure or ground state is in some doubt; see the notes after the results.", "values": {"anisotropy_constant_MJ_per_m3": 0.18, "anisotropy_energy_meV_per_magnetic_atom": 0.017, "easy_axis": "c", "hard_axis": "b", "direction_is_clear_of_the_k_point_error": true, "anisotropy_field_T": 1.5, "magnetic_hardness_parameter": 1.59, "bound_on_the_energy_product_kJ_per_m3": 18, "spin_magnetisation_T": 0.3, "orbital_moments_μB": {"spins along c": {"Ni1": 0.021, "Ni2": 0.029, "Ni3": 0.029}, "spins along a": {"Ni1": 0.024, "Ni2": 0.019, "Ni3": 0.029}}}, "structure": {"cell": {"a": 3.919, "b": 5.137, "c": 12.207}, "sites": [["Ni", "4a", 0, 0, 0], ["Ni", "4e", 0, 0.25, 0.3909], ["Ni", "8h", 0, 0.0206, 0.1976], ["Sn", "4e", 0, 0.25, 0.6079]], "relaxed_in": "r²SCAN", "starting_structure": "a calculated one from the Alexandria database"}, "ground_state": {"method": "r²SCAN", "program": "dft", "energy_above_hull_meV_per_atom": 73, "magnetic_order": "ferromagnetic"}, "notes_on_the_results": {"notes": ["Spin–orbit coupling is added to the collinear state by second variation. In r²SCAN the spin moments within atomic spheres are Ni1 0.39, Ni2 0.37, Ni3 0.51 μB.", "The easiest direction is c. Spins along a cost 0.0173 meV per magnetic atom more, and along b, the hardest, 0.0503. The barrier between the first two is K = 0.180 MJ/m³, to within about 0.020 from the k-points and how they are summed.", "In meV per magnetic atom, the energy along a less that along c is made of +0.0152 from spin–orbit coupling in second variation with smearing, +0.0021 from removing the smearing and −0.0001 from the dipolar fields between the atoms (without a sample's shape). Half the change in each element's spin–orbit energy is Ni +0.0200, Sn −0.0048. That splits what two elements cause together equally between them, and would add up to the first part if second order were exact.", "Orbital moments are means over a site's atoms, projected on orthogonalised (Löwdin) atomic orbitals, in second variation, and positive where parallel to the atom's spin.", "The dipolar part is summed over the spin density of the run without spin–orbit coupling. It leaves out each atom's field on itself, taking an atom to be all the points that lie nearest to it.", "In its projected form, r²SCAN sees the spin density only along the direction that is being tested, so a tilt of the spins away from that direction has no exchange field. Symmetry lets the spins cant when they lie along some of these directions. The projected form leaves out the energy of that canting, which can exceed the whole anisotropy, and reverse its sign.", "The finest k-mesh has 3,072 points. The directions' energies are summed on it by tetrahedra, which have no smearing but converge more slowly with the k-mesh. The density, the spin and orbital moments and the elements' shares have a Gaussian smearing of 0.1 eV. The PAW data and the cutoff, of 528 eV, are the defaults of the DFT code.", "The remaining notes are on the crystal's structure and ground state.", "DFT often gives a metal weak moments that the real one lacks, so this one's may not be real."]}, "run_times": {"this_property": ["r²SCAN single point (10 atoms, 384 k-points, spin-polarised): 15 s on 8 vCPUs (Intel Xeon).", "NumPy and SciPy, dipolar sum over the spin density: 3 s on 8 vCPUs (Intel Xeon).", "r²SCAN single point with force-theorem magnetic anisotropy, continued from the converged state, 2 runs (10 atoms, 384 k-points, spin-polarised): 64 s and 2.9 min (3,072-point k-mesh for the non-self-consistent bands) on 8 vCPUs (Intel Xeon).", "Together these used 34 vCPU-minutes."]}}